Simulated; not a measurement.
{"title": "Selective deposition: binding and first reactions of Hf(NEtMe)₄ [tetrakis(ethylmethylamido)hafnium] on bare TiC(100)", "notation": "A star marks what is bound to the surface. NEtMe is ethylmethylamido.", "series": [{"series": "Selective deposition: Hf(NEtMe)₄ [tetrakis(ethylmethylamido)hafnium] on each surface", "what_changes": "the surface"}, {"series": "Selective deposition: each precursor on bare TiC(100)", "what_changes": "the precursor"}], "method": {"slab": "The slab was cut from the bulk crystal, with 4 atomic layers. The lowest 2 are held at the bulk's places. For this record DFT relaxed all but the 52 held atoms of the slab's 104 (Ti₅₂C₅₂), in a periodic cell of 11.02 by 11.02 Å at 90° (1.21 nm²) that is 30 Å high.", "dft": "Plane-wave PAW DFT, with a cutoff of 510 eV (around which the plane waves fade out), a 3×3 mesh of k-points centred on Γ, Gaussian smearing of 0.2 eV and a dipole correction. Each gas is one molecule in a box, at the same cutoff. Structures were converged on r²SCAN+rVV10's own forces, to 0.03 eV/Å unless a doubt says otherwise, by our optimiser, in which a learned potential only chooses the next point. Each energy is then a single point with a search for lower electronic states, magnetic ones included. The values in optB88-vdW, rev-vdW-DF2 and RPBE are such single points on r²SCAN+rVV10's structures, and not those methods' own minima or saddles. RPBE has no dispersion term, so can put a state that dispersion binds, as it does a large adsorbed molecule, far too high.", "search_for_poses": "Poses of the whole molecule were proposed by the learned potential PET-MAD-S 1.6.0 and another learned potential, from 240 starts and by brief heating. DFT relaxed 6 of the lowest. The bound state is the lowest that stayed whole, of those and of the reactions' own starts, and a lower one may exist.", "search_for_reactions": "The sorts of reaction were chosen by rule, from the molecule's groups and the face's sites. Each was searched with the potential PET-MAD (PET-MAD-S 1.6, learned from r²SCAN without spin), with D3(BJ) added, from many docked starts at a few sites of each kind and from the lowest poses, by climbing from half-made bonds and by driving them. DFT followed the likeliest paths of the likeliest sorts, going by their tops and by how firmly their products are held. A product is its own path's, and a lower one may lie at another site. A saddle has a negative curvature in DFT, and was followed down on both sides. No barrier was searched for between the gas, the bound state and a path's own start. A lower path, or another reaction altogether, may exist.", "warnings": "The optimiser's points go through the program's interface for dynamics, which can warn of a trajectory's energy whenever the search jumps to an unrelated structure. A real change of electronic state at a given structure shows against its single point, and is then listed as a doubt.", "states": "All of these are r²SCAN+rVV10's, unless a key names another method. An atom's number is its place in the cell, and a bonded neighbour is any atom within about 1.3 times the sum of the covalent radii, which at a saddle can be a mere contact. Energies count from the surface before the step, with any arriving gas far away. An imaginary wavenumber is from DFT's curvature along a direction that the optimiser's model gave, so its size is a lower limit. Where a molecule has no bound empty level, its LUMO is a state of its box. A d band's centre is taken from 10 eV below the Fermi level to 5 eV above. The dipole is the whole cell's, and is positive where its positive end is on top. Lists of vibrations hold the other atoms still, and so can give a smaller imaginary one. Positions are those of the molecule and the atoms that hold it, with the vacuum along +z."}, "known_errors": ["This method's transition states missed our check against measurements: r²SCAN+rVV10 put 18 of 19, mostly of small molecules on silicon and metals, lower against the gas than experiments do, and was off by 0.38 eV on average (76% of their mean size, or 3.7 decades in a rate at 250 °C), and rev-vdW-DF2 by 0.30 eV (59%). A second check judged r²SCAN+rVV10's mean errors by pass marks that we fixed beforehand. Its measurements are mostly of small molecules, and its desorptions mostly of weakly bound ones, near 200 K. The 55 free-energy barriers to desorption from metals were 22% off, mostly too high, which passes, but is no better than guessing one value for all (rev-vdW-DF2 was 30% off, mostly too low, and misses). Without Au and Ag r²SCAN+rVV10's error is 32%, which would miss. The 31 on bare oxides and graphite were 18% off, which passes (rev-vdW-DF2 was 29% off, and misses). The 20 prefactors of desorption were 1.5 decades off, mostly too high, which only just passes, but is no better than guessing one value for all. The 16 free-energy barriers to a first reaction on metals were 26% off, mostly too low, which misses (rev-vdW-DF2 was 26% off, mostly too low, and misses). The 14 free-energy barriers to a layer's decomposition on metals were 51% off, mostly too high, which misses, and is no better than guessing one value for all (rev-vdW-DF2 was 50% off, and misses). The worst was four times too high, in a perfect layer that left its fragments no free site, and 3 more layers gave no value. The 10 chances that a precursor reacts at a collision were 4.2 decades off, too high in 8, which misses, and is no better than guessing one value for all (rev-vdW-DF2 was 4.0 decades off, too high in 8, and misses). About half of those references are our estimates from the dose that saturates a face, whereas the calculation is for its best site. The 12 chances that H₂ or CH₄ reacts at a collision with a metal were 1.6 decades off, too high in 12, which passes (rev-vdW-DF2 was 1.0 decades off, too high in 10, and passes). The 43 full layers' densities were 27% off, which misses. On metals the outcome was right for 42 of 43 molecules that react on heating, and 18 of 27 that leave whole, which misses. Another 5 of its slowest cases hadn't ended. No rate was checked for a precursor of Mo, Ru or Hf, on a native oxide, or for any precursor on a layer.", "In r²SCAN+rVV10, 39 bound states moved by 0.02 eV on average (1% of the binding), and by 0.2 eV at most. The tops of 34 fastest reactions moved by 0.11 eV (11% of the barrier): four were lower by 0.1 to 0.5 eV, and three were higher, the worst by 0.8 and 1.2 eV. Once a slower reaction's top fell by 0.5 eV, which made it the fastest. Both searches share their potentials and their rules for sites, so they can miss the same path.", "Outside the rates, energies are electronic ones, extrapolated to no smearing, with no zero-point, thermal or entropy terms and no spin–orbit coupling. They hold for this slab and coverage, and the slab's size wasn't varied for this case.", "The face is one ideal slab, without steps, defects or impurities other than any that its description names, and it carries one such molecule in each cell.", "These are calculated steps on ideal slabs, and no forecast of whether or where a film grows, even where the methods agree. A rule that we built on such steps called 22 of 50 published cases of selective deposition rightly (44%), where always saying “no selectivity” gets 25."], "doubts": ["Some of these results are doubtful; see the notes after them."], "binding": {"value": {"quantity": "adsorption energy, which is negative where it binds. With its sign turned it's the barrier to desorption, if none lies in the way of adsorption", "eV": {"r²SCAN+rVV10": -2.44, "optB88-vdW": -2.39, "rev-vdW-DF2": -2.11, "RPBE": 1.43}, "agreement": "The slab's 3 methods with dispersion agree on the sign, and span 0.33 eV, or 14% of r²SCAN+rVV10's value. RPBE, without dispersion, has the opposite sign to r²SCAN+rVV10."}, "relaxed_poses_above_the_lowest_in_r²SCAN+rVV10_eV": "0.00, 0.02, 0.08, 0.28, 0.40, 0.42. These are the relaxations' own energies, before any search for a lower magnetic state.", "held_by": "1 bond between its Hf and the face's C and 3 bonds between its N and the face's Ti", "shortest_distances_Å": {"its Hf to the face's C": 2.44, "its N to the face's Ti": 2.37}, "its_most_stretched_bond": "Hf–N, by 8%", "states": {"the surface alone": {"bonded_neighbours_Å": {"Ti91": "C78 2.08, C104 2.16, C101 2.16, C100 2.16, C103 2.16", "C104": "Ti91 2.16, Ti82 2.16, Ti79 2.16, Ti83 2.16, Ti57 2.20"}, "bader_charges_e": {"Ti91": 1.78, "C104": -1.74}, "work_function_eV": 4.5, "d_band_centres_from_the_fermi_level_eV": {"Ti91": 1.31}, "dipole_e_Å": -0.26}, "the free molecule": {"bonded_neighbours_Å": {"Hf105": "N120 2.03, N108 2.04, N144 2.05, N132 2.05"}, "bader_charges_e": {"Hf105": 2.41}, "homo_lumo_gap_eV": {"r²SCAN+rVV10": 4.32}}, "the bound molecule": {"bonded_neighbours_Å": {"Ti91": "C100 2.12, C78 2.14, C101 2.17, C103 2.18, C104 2.23, N144 2.45", "C104": "Ti79 2.16, Ti82 2.18, Ti83 2.22, Ti91 2.23, Ti57 2.34, Hf105 2.44", "Hf105": "N120 2.10, N144 2.12, N132 2.18, N108 2.19, C104 2.44, C109 2.72"}, "bader_charges_e": {"Ti91": 1.79, "C104": -1.9, "Hf105": 2.4, "sum over the atoms from the gas": -0.14}, "work_function_eV": 3.64, "dipole_e_Å": 0.33}}, "vibrations": {"method": "r²SCAN+rVV10, harmonic, with imaginary wavenumbers written as negative", "moving_atoms": "C13H32HfN4", "zero_point_energy_less_the_reactants_eV": 0.13, "wavenumbers_per_cm": [3143, 3143, 3134, 3122, 3111, 3100, 3097, 3096, 3093, 3086, 3075, 3070, 3039, 3031, 3026, 3018, 3017, 3006, 3004, 3003, 2996, 2991, 2986, 2966, 2960, 2957, 2950, 2922, 2886, 2878, 2873, 2868, 1523, 1518, 1509, 1507, 1502, 1500, 1499, 1492, 1484, 1481, 1478, 1475, 1472, 1470, 1468, 1466, 1459, 1451, 1442, 1438, 1435, 1425, 1421, 1411, 1386, 1384, 1381, 1373, 1371, 1364, 1360, 1335, 1331, 1317, 1302, 1270, 1226, 1221, 1201, 1194, 1153, 1134, 1132, 1127, 1123, 1117, 1103, 1098, 1095, 1094, 1081, 1074, 1065, 1056, 1054, 1046, 1002, 991, 977, 971, 882, 861, 850, 844, 827, 797, 777, 753, 583, 566, 556, 543, 516, 502, 494, 478, 441, 425, 415, 406, 387, 371, 353, 336, 332, 316, 296, 294, 289, 275, 270, 261, 241, 233, 225, 220, 219, 210, 209, 196, 190, 183, 176, 162, 152, 141, 135, 134, 126, 120, 111, 106, 89, 72, 60, 55, 47, 38]}, "positions_Å": "Ti57 9.73 6.35 10.33; C78 7.63 5.93 10.33; Ti79 9.34 8.49 12.53; Ti82 10.18 4.24 12.58; Ti83 11.89 6.79 12.38; Ti91 7.56 5.92 12.47; C100 5.48 5.50 12.45; C101 7.19 8.06 12.51; C103 8.05 3.79 12.51; C104 9.73 6.37 12.67; Hf105 9.23 6.36 15.06; C106 11.43 2.37 15.80; C107 10.20 3.26 15.67; N108 10.42 4.52 14.92; C109 11.65 5.16 15.39; H110 11.84 2.09 14.83; H111 12.22 2.83 16.40; H112 11.14 1.44 16.30; H113 9.84 3.48 16.68; H114 9.42 2.70 15.15; H115 11.69 6.22 15.06; H116 11.70 5.18 16.49; H117 12.55 4.72 14.97; C118 11.01 7.02 18.92; C119 9.83 7.45 18.05; N120 9.32 6.42 17.15; C121 8.75 5.35 17.95; H122 11.84 6.66 18.31; H123 10.75 6.24 19.63; H124 11.37 7.88 19.50; H125 9.02 7.78 18.72; H126 10.12 8.31 17.47; H127 9.50 4.81 18.54; H128 8.25 4.61 17.33; H129 8.00 5.74 18.66; C130 12.07 8.74 15.64; C131 10.71 9.38 15.41; N132 9.61 8.51 14.97; C133 8.38 9.13 15.49; H134 12.44 8.25 14.74; H135 12.03 8.01 16.45; H136 12.79 9.52 15.91; H137 10.41 9.87 16.35; H138 10.82 10.22 14.70; H139 7.50 8.59 15.16; H140 8.28 10.15 15.10; H141 8.37 9.18 16.59; C142 5.92 6.96 16.79; C143 6.03 6.66 15.30; N144 7.19 5.84 14.89; C145 6.86 4.46 15.28; H146 5.06 7.62 16.96; H147 6.82 7.44 17.17; H148 5.75 6.05 17.37; H149 6.06 7.61 14.75; H150 5.12 6.14 14.96; H151 5.99 4.10 14.70; H152 6.57 4.39 16.33; H153 7.69 3.78 15.08"}, "reactions": [{"sort": "scission of its Hf–NEtMe bond", "equation": "Hf(NEtMe)₄ → Hf(NEtMe)₃* + NEtMe*", "reacting_bonds": {"where_the_path's_search_began": "over one Ti atom", "bonds_to_break": ["Hf105–N108"], "pairs_that_the_search_drew_together": ["Hf105–Ti87", "N108–Ti87"]}, "outcome": "One saddle was found on the path.", "doubts": ["Some of these results are doubtful; see the notes after them."], "values": [{"quantity": "barrier, from the bound molecule to the highest saddle", "eV": {"r²SCAN+rVV10": 1.02, "optB88-vdW": 0.91, "rev-vdW-DF2": 0.92, "RPBE": 0.82}, "agreement": "The slab's 3 methods with dispersion span 0.11 eV, or 11% of r²SCAN+rVV10's value."}, {"quantity": "energy of the highest saddle, from the reactants apart", "eV": {"r²SCAN+rVV10": -1.42, "optB88-vdW": -1.48, "rev-vdW-DF2": -1.19, "RPBE": 2.25}, "agreement": "The slab's 3 methods with dispersion agree on the sign, and span 0.29 eV, or 20% of r²SCAN+rVV10's value. RPBE, without dispersion, has the opposite sign to r²SCAN+rVV10."}, {"quantity": "reaction energy with all the products on the surface, from the reactants apart", "eV": {"r²SCAN+rVV10": -2.08, "optB88-vdW": -2.17, "rev-vdW-DF2": -1.85, "RPBE": 1.37}, "agreement": "The slab's 3 methods with dispersion agree on the sign, and span 0.32 eV, or 15% of r²SCAN+rVV10's value. RPBE, without dispersion, has the opposite sign to r²SCAN+rVV10."}], "states": [{"state": "the path's start", "is": "a minimum", "energy_eV": -2.09, "lengths_Å": {"Hf105–N108": 2.47, "Hf105–Ti87": 3.34, "N108–Ti87": 2.2}, "bonded_neighbours_Å": {"Ti87": "C99 2.17, C100 2.18, C95 2.19, C96 2.20, C74 2.29, N108 2.20", "Hf105": "N144 2.07, N120 2.07, N132 2.28, N108 2.47, C96 2.28, C145 2.81", "N108": "C109 1.47, C107 1.48, Ti87 2.20, Hf105 2.47"}, "bader_charges_e": {"Ti87": 1.86, "Hf105": 2.38, "N108": -1.23, "sum over the atoms from the gas": -0.15}, "work_function_eV": 3.6, "dipole_e_Å": 0.36, "other_bonds_since_the_reactants": "Ti84–N132 and C96–Hf105 formed"}, {"state": "the saddle", "is": "a saddle", "energy_eV": -1.42, "lengths_Å": {"Hf105–N108": 3.86, "Hf105–Ti87": 3.54, "N108–Ti87": 2.29}, "imaginary_wavenumber_per_cm": 89, "bonded_neighbours_Å": {"Ti87": "C100 2.17, C99 2.17, C95 2.23, C96 2.24, C74 2.25, N108 2.29", "Hf105": "N144 2.06, N120 2.06, N132 2.09, C96 2.21, C145 2.78", "N108": "C109 1.46, C107 1.47, Ti87 2.29, Ti90 2.53"}, "bader_charges_e": {"Ti87": 1.84, "Hf105": 2.29, "N108": -1.16, "sum over the atoms from the gas": -0.14}, "work_function_eV": 3.38, "dipole_e_Å": 0.51, "other_bonds_since_the_reactants": "Ti84–N132, Ti90–N108 and C96–Hf105 formed"}, {"state": "the path's end", "is": "a minimum", "energy_eV": -2.08, "lengths_Å": {"Hf105–N108": 5.42, "Hf105–Ti87": 3.49, "N108–Ti87": 3.95}, "bonded_neighbours_Å": {"Ti87": "C74 2.07, C99 2.13, C95 2.16, C100 2.19, C96 2.20", "Hf105": "N120 2.04, N144 2.07, N132 2.08, C96 2.20", "N108": "C109 1.44, C107 1.45, Ti90 2.02"}, "bader_charges_e": {"Ti87": 1.76, "Hf105": 2.27, "N108": -1.14, "sum over the atoms from the gas": -0.08}, "work_function_eV": 3.39, "dipole_e_Å": 0.5, "other_bonds_since_the_reactants": "Ti83–N144, Ti84–N132, Ti90–N108 and C96–Hf105 formed"}], "vibrations_at_its_top": {"method": "r²SCAN+rVV10, harmonic, with imaginary wavenumbers written as negative", "moving_atoms": "C13H32HfN4", "zero_point_energy_less_the_reactants_eV": 0.09, "wavenumbers_per_cm": [3119, 3112, 3106, 3099, 3096, 3088, 3086, 3086, 3085, 3061, 3050, 3048, 3037, 3025, 3021, 3015, 3013, 3008, 2994, 2993, 2992, 2982, 2981, 2973, 2966, 2940, 2923, 2921, 2919, 2913, 2908, 2906, 1511, 1510, 1506, 1505, 1498, 1494, 1493, 1491, 1488, 1486, 1483, 1481, 1479, 1472, 1468, 1461, 1458, 1452, 1442, 1441, 1433, 1424, 1410, 1406, 1399, 1385, 1383, 1378, 1376, 1353, 1350, 1336, 1315, 1313, 1297, 1294, 1234, 1225, 1213, 1185, 1158, 1148, 1143, 1135, 1130, 1113, 1110, 1106, 1101, 1098, 1090, 1077, 1076, 1062, 1052, 1035, 1033, 986, 972, 965, 889, 880, 863, 845, 810, 807, 798, 797, 585, 548, 540, 536, 515, 510, 497, 474, 434, 416, 412, 358, 354, 347, 341, 339, 328, 321, 315, 295, 272, 254, 245, 226, 222, 219, 214, 208, 196, 186, 177, 168, 166, 153, 149, 139, 134, 117, 116, 108, 100, 100, 89, 83, 76, 61, 52, 45, 41, -61]}, "positions_Å": {"the saddle": "C74 3.39 5.10 10.35; Ti84 2.53 9.39 12.47; Ti87 3.47 5.03 12.60; Ti90 5.89 3.39 12.50; C95 1.27 4.63 12.51; C96 2.99 7.21 12.76; C99 3.77 2.89 12.39; C100 5.56 5.57 12.41; Hf105 2.66 7.56 14.92; C106 6.58 3.79 15.88; C107 5.56 4.78 15.32; N108 4.52 4.21 14.46; C109 3.82 3.21 15.26; H110 6.14 3.11 16.61; H111 7.04 3.19 15.08; H112 7.39 4.34 16.38; H113 6.09 5.55 14.74; H114 5.09 5.29 16.17; H115 2.88 2.92 14.79; H116 4.41 2.30 15.41; H117 3.59 3.61 16.26; C118 2.98 6.51 18.29; C119 4.24 7.15 17.75; N120 4.16 7.46 16.33; C121 5.43 8.00 15.89; H122 2.84 5.51 17.87; H123 2.10 7.12 18.05; H124 3.03 6.41 19.37; H125 4.47 8.07 18.31; H126 5.10 6.48 17.93; H127 5.70 8.92 16.44; H128 5.42 8.28 14.82; H129 6.26 7.29 16.01; C130 3.49 10.76 16.88; C131 3.44 10.55 15.38; N132 2.39 9.63 14.90; C133 1.09 10.18 15.31; H134 3.50 9.81 17.41; H135 2.65 11.35 17.25; H136 4.41 11.30 17.14; H137 3.27 11.52 14.88; H138 4.40 10.19 15.02; H139 0.28 9.60 14.86; H140 1.00 11.22 14.96; H141 0.96 10.18 16.39; C142 -0.71 7.47 17.06; C143 -0.56 7.13 15.58; N144 0.79 6.74 15.18; C145 1.11 5.38 15.65; H146 -1.74 7.74 17.27; H147 -0.07 8.31 17.34; H148 -0.45 6.62 17.70; H149 -0.85 8.00 14.99; H150 -1.26 6.33 15.30; H151 0.59 4.62 15.06; H152 0.88 5.25 16.72; H153 2.18 5.16 15.52", "the path's end": "C74 3.39 5.09 10.34; Ti83 0.78 6.76 12.44; Ti84 2.54 9.38 12.48; Ti87 3.39 5.06 12.41; Ti90 5.95 3.40 12.68; C95 1.27 4.64 12.47; C96 2.95 7.20 12.69; C99 3.80 2.97 12.51; C100 5.52 5.54 12.49; Hf105 2.54 7.41 14.84; C106 8.26 2.82 15.85; C107 7.18 3.84 15.49; N108 6.10 3.32 14.70; C109 5.31 2.37 15.45; H110 7.84 1.95 16.35; H111 8.78 2.47 14.95; H112 9.01 3.26 16.51; H113 7.66 4.67 14.95; H114 6.79 4.26 16.44; H115 4.30 2.32 15.03; H116 5.73 1.35 15.42; H117 5.22 2.66 16.51; C118 2.92 5.37 17.79; C119 4.21 5.87 17.20; N120 4.04 6.69 16.01; C121 5.33 7.16 15.55; H122 2.45 4.63 17.15; H123 2.21 6.19 17.95; H124 3.10 4.90 18.76; H125 4.76 6.47 17.95; H126 4.86 5.02 16.96; H127 5.87 7.70 16.34; H128 5.22 7.91 14.73; H129 5.95 6.35 15.16; C130 3.85 10.15 17.05; C131 3.70 10.20 15.53; N132 2.52 9.49 15.01; C133 1.31 10.22 15.42; H134 3.91 9.11 17.39; H135 3.03 10.64 17.57; H136 4.77 10.66 17.34; H137 3.62 11.25 15.21; H138 4.59 9.82 15.05; H139 0.43 9.81 14.93; H140 1.41 11.27 15.12; H141 1.16 10.19 16.50; C142 -0.56 7.64 17.02; C143 -0.56 7.34 15.52; N144 0.63 6.62 15.06; C145 0.49 5.21 15.43; H146 -1.45 8.21 17.29; H147 0.32 8.22 17.30; H148 -0.56 6.72 17.61; H149 -0.65 8.28 14.96; H150 -1.45 6.75 15.25; H151 -0.37 4.76 14.91; H152 0.32 5.09 16.50; H153 1.37 4.63 15.15"}, "notes_on_the_results": {"doubts": ["At the path's start Hf105–N108 parted already. No saddle was located for that, and one may lie higher.", "In the saddle the molecule comes within 2.2 Å of its periodic image, so the values are those of a crowded layer."]}}, {"sort": "scission of one of its C–H bonds", "equation": "Hf(NEtMe)₄ → C₁₂H₃₁HfN₄* + H*, by C–H scission", "reacting_bonds": {"where_the_path's_search_began": "at a C bonded to one C, two H and one N, with the molecule's H brought to a Ti atom bonded to five C and eight Ti, and its C to a Ti atom bonded to five C and eight Ti", "bonds_to_break": ["C119–H125"], "pairs_that_the_search_drew_together": ["H125–Ti80", "C119–Ti81"]}, "outcome": "One saddle was found on the path.", "doubts": ["Some of these results are doubtful; see the notes after them."], "values": [{"quantity": "barrier, from the bound molecule to the highest saddle", "eV": {"r²SCAN+rVV10": 1.17, "optB88-vdW": 1.17, "rev-vdW-DF2": 1.09, "RPBE": 1.13}, "agreement": "The slab's 3 methods with dispersion span 0.08 eV, or 7% of r²SCAN+rVV10's value."}, {"quantity": "energy of the highest saddle, from the reactants apart", "eV": {"r²SCAN+rVV10": -1.27, "optB88-vdW": -1.22, "rev-vdW-DF2": -1.02, "RPBE": 2.56}, "agreement": "The slab's 3 methods with dispersion agree on the sign, and span 0.25 eV, or 20% of r²SCAN+rVV10's value. RPBE, without dispersion, has the opposite sign to r²SCAN+rVV10."}, {"quantity": "reaction energy with all the products on the surface, from the reactants apart", "eV": {"r²SCAN+rVV10": -2.11, "optB88-vdW": -1.99, "rev-vdW-DF2": -1.76, "RPBE": 1.77}, "agreement": "The slab's 3 methods with dispersion agree on the sign, and span 0.35 eV, or 17% of r²SCAN+rVV10's value. RPBE, without dispersion, has the opposite sign to r²SCAN+rVV10."}], "states": [{"state": "the saddle", "is": "a saddle", "energy_eV": -1.27, "lengths_Å": {"C119–H125": 1.43, "H125–Ti80": 2.6, "C119–Ti81": 2.63}, "imaginary_wavenumber_per_cm": 1321, "bonded_neighbours_Å": {"Ti80": "C67 2.05, C92 2.13, C93 2.14, C102 2.16, C94 2.22", "Ti81": "H125 1.97, C103 2.16, C98 2.17, C68 2.18, C102 2.20, C94 2.23, C119 2.63, N120 2.59", "C119": "H126 1.09, N120 1.39, C118 1.51, Ti81 2.63", "H125": "Ti81 1.97"}, "bader_charges_e": {"Ti80": 1.76, "Ti81": 1.78, "C119": 0.31, "H125": 0.07, "sum over the atoms from the gas": 0.03}, "work_function_eV": 3.41, "dipole_e_Å": 0.49, "other_bonds_since_the_reactants": "Ti81–N120, Ti85–N108, Ti89–N144 and C98–Hf105 formed"}, {"state": "the path's end", "is": "a minimum", "energy_eV": -2.11, "lengths_Å": {"C119–H125": 2.78, "H125–Ti80": 2.24, "C119–Ti81": 3.05}, "bonded_neighbours_Å": {"Ti80": "C67 2.04, C92 2.12, C102 2.15, C93 2.16, C94 2.24", "Ti81": "C68 2.07, C98 2.16, C94 2.18, C103 2.18, C102 2.18", "C119": "H126 1.09, N120 1.29, C118 1.49", "H125": "C94 1.12"}, "bader_charges_e": {"Ti80": 1.75, "Ti81": 1.77, "C119": 0.69, "H125": -0.08, "sum over the atoms from the gas": 0.3}, "work_function_eV": 2.92, "dipole_e_Å": 0.8, "other_bonds_since_the_reactants": "Ti85–N108, Ti89–N144, C94–H125 and C98–Hf105 formed"}], "notes_on_the_results": {"doubts": ["In the saddle the molecule comes within 2.2 Å of its periodic image, so the values are those of a crowded layer."]}}], "rates": {"about": "Rates are by transition-state theory, from each named method's energies on r²SCAN+rVV10's structures, with a value for each temperature. The spread is the range of the methods' logarithms. rev-vdW-DF2 and optB88-vdW are close kin, so their agreement shows little. Gases are ideal, with their translation, rigid rotation, symmetry number and spin. Calculated vibrations are r²SCAN+rVV10's harmonic ones, of the whole molecule and of the surface's light atoms that it engages. A small imaginary one counts as real, and any under 50 cm⁻¹ is raised to that. Every site is taken to cover 0.2 nm², to match the calculated one, to ignore its neighbours and to trap each molecule that strikes it while it's empty. Desorption follows from that by detailed balance. “At once” marks a constant over kT/h, about 10¹³ s⁻¹, where this theory fails and no spread is given. A reaction's rate is how fast an unreacted site is converted for good, if that were its only reaction. A product can fall back until its by-product leaves, or until a further step uses it up, which is assumed to take a second. Only the time that a site spends unreacted is counted, so a rate can exceed that step's. The rate includes the wait for a molecule, so it can't exceed the collisions, and methods that all reach that limit may still differ on the barrier. Tunnelling, other conformers and a weakly bound molecule's free gliding are left out, so the spread isn't the whole error. These are single steps on an ideal face, and not rates of growth.", "celsius": [150, 250, 350, 450], "gas_pressure_Pa": 10, "log10_collisions_with_a_site_per_second": [4.1, 4.1, 4.0, 4.0], "the_whole_molecule": {"vibrations": "calculated", "entropy_of_adsorption_J_per_mol_K_at_250_C_and_1_bar": -320, "desorption": {"log10_prefactor_per_second_at_250_C": 24.5, "arrhenius_activation_energy_eV_at_250_C": {"r²SCAN+rVV10": 2.32, "rev-vdW-DF2": 1.99, "optB88-vdW": 2.27}, "log10_rate_constant_per_second": {"r²SCAN+rVV10": [-3.1, 2.2, 5.8, 8.3], "rev-vdW-DF2": [0.8, 5.4, 8.4, 10.6], "optB88-vdW": [-2.5, 2.7, 6.2, 8.7], "spread": [3.9, 3.2, 2.6, 2.3]}}, "log10_share_of_sites_taken_if_it_did_not_react": {"r²SCAN+rVV10": [0.0, 0.0, -1.8, -4.3], "rev-vdW-DF2": [0.0, -1.3, -4.4, -6.6], "optB88-vdW": [0.0, 0.0, -2.2, -4.7], "spread": [0.0, 1.3, 2.6, 2.3]}}, "reactions": [{"equation": "Hf(NEtMe)₄ → Hf(NEtMe)₃* + NEtMe*", "note": "By r²SCAN+rVV10 at 150 °C its product mostly falls back, so its rate rests on the assumed further step, and would be higher if that is quicker.", "vibrations": "calculated", "over_its_transition_state_from_the_bound_molecule": {"log10_prefactor_per_second_at_250_C": 13.9, "arrhenius_activation_energy_eV_at_250_C": {"r²SCAN+rVV10": 1.01, "rev-vdW-DF2": 0.91, "optB88-vdW": 0.9}, "log10_rate_constant_per_second": {"r²SCAN+rVV10": [1.9, 4.2, 5.8, 6.9], "rev-vdW-DF2": [3.1, 5.2, 6.6, 7.6], "optB88-vdW": [3.3, 5.3, 6.7, 7.7], "spread": [1.4, 1.1, 0.9, 0.8]}}, "log10_reverse_rate_constant_per_second": {"r²SCAN+rVV10": [3.3, 4.8, 5.9, 6.6], "rev-vdW-DF2": [3.4, 4.9, 5.9, 6.7], "optB88-vdW": [3.0, 4.6, 5.6, 6.4], "spread": [0.4, 0.3, 0.3, 0.3]}, "log10_rate_of_first_reaching_its_product_per_site_per_second": {"r²SCAN+rVV10": [1.9, 3.8, 3.7, 2.5], "rev-vdW-DF2": [3.1, 3.6, 2.2, 1.0], "optB88-vdW": [3.2, 4.0, 3.9, 2.9], "spread": [1.3, 0.4, 1.7, 1.9]}, "log10_rate_per_site_per_second_if_it_were_the_only_reaction": {"r²SCAN+rVV10": [-1.4, -0.6, -1.9, -4.1], "rev-vdW-DF2": [-0.2, -1.0, -3.7, -5.7], "optB88-vdW": [0.3, 0.7, -1.1, -3.4], "spread": [1.7, 1.7, 2.6, 2.3]}}, {"equation": "Hf(NEtMe)₄ → C₁₂H₃₁HfN₄* + H*, by C–H scission", "note": "By r²SCAN+rVV10 at 150 °C its product mostly falls back, so its rate rests on the assumed further step, and would be higher if that is quicker.", "vibrations": "calculated", "over_its_transition_state_from_the_bound_molecule": {"log10_prefactor_per_second_at_250_C": 14.6, "log10_rate_constant_per_second": {"r²SCAN+rVV10": [2.3, 4.6, 6.2, 7.4], "rev-vdW-DF2": [3.2, 5.4, 6.9, 8.0], "optB88-vdW": [2.2, 4.6, 6.2, 7.4], "spread": [1.0, 0.8, 0.7, 0.6]}}, "log10_rate_per_site_per_second_if_it_were_the_only_reaction": {"r²SCAN+rVV10": [-1.4, -0.8, -2.1, -4.4], "rev-vdW-DF2": [-1.7, -2.4, -5.0, -6.9], "optB88-vdW": [-2.3, -1.5, -3.1, -5.3], "spread": [0.9, 1.6, 2.9, 2.5]}}]}, "notes_on_the_results": {"doubts": ["The bound molecule comes within 2.7 Å of its periodic image, so its energy includes that contact."]}, "run_times": ["placing of the adsorbate's starts, by geometry alone: 13 s on 4 vCPUs (AMD EPYC).", "relaxations with a learned potential, and not DFT, 2 runs (153 atoms): 1 to 46 s each on one shared H100.", "anneals by molecular dynamics, and relaxations with a learned potential, and not DFT, 3 runs (153 atoms): 35 to 73 s each on one shared H100.", "search for poses with the learned potential PET-MAD-S 1.6.0 and D3 (153 atoms): 2,992 s on 16 vCPUs (AMD EPYC).", "r²SCAN+rVV10 relaxation, with the learned potential PET-MAD choosing the steps, 9 runs (104 to 153 atoms): 237 to 721 s each on 16 vCPUs (AMD EPYC, Intel Xeon).", "r²SCAN+rVV10 single point, with a search for lower electronic states, 10 runs (104 to 153 atoms): 719 to 3,044 s each on 16 vCPUs (AMD EPYC, Intel Xeon).", "r²SCAN+rVV10 relaxation of a molecule in the DFT code, with the learned potential PET-MAD choosing the steps (49 atoms): 45 s on 16 vCPUs (AMD EPYC).", "r²SCAN+rVV10 single point of a molecule in the DFT code, with a search for lower electronic states (49 atoms): 56 s on 16 vCPUs (AMD EPYC).", "search for the step's paths with the learned potential PET-MAD and D3(BJ), 2 runs (153 atoms): 6,568 to 10,259 s each on 16 vCPUs (AMD EPYC).", "r²SCAN+rVV10 search for saddles and their ends in the DFT code, with the learned potential PET-MAD choosing the steps, 2 runs (153 atoms): 2,047 to 10,315 s each on 32 vCPUs (AMD EPYC, Intel Xeon).", "rev-vdW-DF2 single point of a molecule in the DFT code, with a search for lower electronic states (49 atoms): 45 s on 16 vCPUs (AMD EPYC).", "optB88-vdW single point of a molecule in the DFT code, with a search for lower electronic states (49 atoms): 45 s on 16 vCPUs (AMD EPYC).", "RPBE single point of a molecule in the DFT code, with a search for lower electronic states (49 atoms): 30 s on 16 vCPUs (AMD EPYC).", "rev-vdW-DF2 single point, with a search for lower electronic states, 2 runs (104 to 153 atoms): 791 to 2,343 s each on 16 vCPUs (Intel Xeon).", "optB88-vdW single point, with a search for lower electronic states, 2 runs (104 to 153 atoms): 456 to 976 s each on 16 vCPUs (AMD EPYC, Intel Xeon).", "RPBE single point, with a search for lower electronic states, 2 runs (104 to 153 atoms): 632 to 709 s each on 16 vCPUs (AMD EPYC, Intel Xeon).", "rev-vdW-DF2 single points on 3 structures in the DFT code, with a search for lower electronic states, 2 runs (153 atoms): 1,547 to 3,739 s each on 16 vCPUs (Intel Xeon).", "optB88-vdW single points on 3 structures in the DFT code, with a search for lower electronic states, 2 runs (153 atoms): 2,434 to 4,669 s each on 16 vCPUs (Intel Xeon).", "RPBE single points on 3 structures in the DFT code, with a search for lower electronic states, 2 runs (153 atoms): 4,067 to 5,362 s each on 16 vCPUs (Intel Xeon).", "r²SCAN+rVV10 force constants by finite differences in the DFT code, 25 runs (49 to 153 atoms): 653 to 18,882 s each on 16 vCPUs (AMD EPYC, Intel Xeon)."]}